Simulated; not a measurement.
{"formula": "Ca2FeReO6", "space_group": "P2_1/c", "property": "refractive index and optical absorption", "method": {"name": "r²SCAN+U by independent particles, moved to HSE06's gap, without excitons, local fields, phonons or spin–orbit coupling", "program": "dft", "known_error": "We have no test on magnets, and in our tests on 54 other crystals with direct gaps over 1.2 eV, it missed the refractive index measured below the gap by 3% on average."}, "notes": ["Those differ slightly, which adds to the error of any difference between the runs, and can by itself fail a check.", "Spin–orbit coupling, which is left out, may change the gap and this spectrum.", "The onsets share the error of HSE06's gap. In our tests on 44 magnetic insulators of 3d metals, HSE06 missed the measured gap, mostly an edge of absorption, by 0.7 eV on average, and was usually too wide.", "Coordinates of k are in the reciprocal axes of the conventional cell.", "The remaining notes are on the crystal's structure and ground state.", "The magnetic orders were compared without spin–orbit coupling, which is strong on Re, and can change which is lowest.", "r²SCAN+U can choose the wrong magnetic order, or give one to a crystal that really has none."], "caution": "Some of these results are doubtful; see the notes after them.", "values": {"refractive_index_at_long_wavelengths": 3.14, "electronic_permittivity": 9.9, "refractive_index_at_589_nm": 1.07, "refractive_index_at_589_nm_by_polarisation": {"along b": 0.92, "at 7° from a": 0.94, "nearly perpendicular to the ab plane": 1.34}, "birefringence_at_long_wavelengths": 0.254, "birefringence_at_589_nm": 0.417, "abbe_number": null, "onset_of_direct_absorption_at_1_per_μm_eV": 1.03, "onset_above_band_gap_eV": 0.17, "onset_of_direct_absorption_at_10_per_μm_eV": 1.07, "direct_absorption_at_589_nm_per_μm": 23, "efficiency_of_an_ideal_solar_cell_0.5_μm_thick_by_direct_absorption_percent": 23.3}, "structure": {"cell": {"a": 5.416, "b": 5.641, "c": 9.308, "beta": 124.95}, "sites": [["Ca", "4e", 0.2325, 0.0593, 0.7465], ["Fe", "2a", 0, 0, 0], ["Re", "2d", 0.5, 0, 0.5], ["O", "4e", 0.1619, 0.1896, 0.4518], ["O", "4e", 0.2736, 0.7215, 0.4515], ["O", "4e", 0.3489, 0.0298, 0.2543]], "relaxed_in": "r²SCAN+U (U = 2.5 eV on Fe)", "starting_structure": "a calculated one from the Materials Project"}, "ground_state": {"method": "r²SCAN+U", "program": "dft", "energy_above_hull_meV_per_atom": 0, "magnetic_order": "ferrimagnetic"}, "notes_on_the_results": {"notes": ["Every transition is moved up by 0.82 eV, which makes the least direct gap 1.03 eV, as in HSE06. The band gap in HSE06 is 0.86 eV, and without phonons nothing is absorbed between the two.", "The transition across r²SCAN+U's least direct gap, at a point near k = (0.5, 0.33, 0), is weak: its Kane energy 2|p|²/m is 0.16 eV, as a mean over polarisations. No transition at that point up to 3.0 eV higher has a mean Kane energy of 1 eV. But absorption is strong just above that gap, so the transition across the least direct gap doesn't describe the edge.", "The polarisations' onsets lie close together: their spread, from where one reaches 1 per μm to where all do, is 0.05 eV.", "Up to 8 eV, the mean ε₂, smoothed, has peaks of 17 at 1.3 eV, 3.0 at 3.7 eV, 5.4 at 5.4 eV and 2.7 at 7.2 eV.", "Light of 589 nm lies above the direct gap, so the index there is the real part of a complex one, which we haven't tested and which can change fast with the wavelength. The mean index rises by 0.1248 from 656 to 486 nm, for an Abbe number of 0.5, which doesn't count, since the crystal absorbs at or near those wavelengths.", "The mean indices, the absorption, its onsets and the efficiency are from n and k averaged over the three principal polarisations, whose permittivities are the eigenvalues of the complex tensor. The electronic permittivity is the mean of those eigenvalues in the static limit, and so needn't be the mean index squared. At 589 nm the three polarisations have indices of 0.92, 0.94 and 1.34, and coefficients 4πk/λ of 36, 33 and 1.1 per μm. Where the polarisations differ much, a real film or powder can be far from their mean, depending on its grains' size and orientation. Strong transitions at lower photon energies push at least one polarisation's ε₁ near or below zero there. Local fields and those transitions' lifetimes would move and weaken that resonance, so the values at this wavelength are only rough.", "Sunlight (AM1.5G) offers 52.2 mA/cm² above the band gap of 0.86 eV, of which a film 500 nm thick on a mirror, with no reflection at its front, absorbs 44.5 by direct transitions. With only the radiative loss of a perfect absorber with that gap, a film's efficiency would be 23.3%. That is as uncertain as the absorption near the edge.", "The shift exceeds the gap that it corrects, so the strength of the absorption near the edge is uncertain. Where that absorption is strong, the index is uncertain too, even at long wavelengths. In a magnet one shift for all transitions is crude, and those within an ion's own shell, which colour many such crystals, are missing. If p, d or f levels of Re form a band edge, spin–orbit coupling mixes them, which can brighten a weak or forbidden transition, though not one that parity forbids.", "HSE06 can hold up moments and open a false gap in a compound of a 4d or 5d metal that is really a metal, as many ruthenates and molybdates are.", "The remaining notes are on the crystal's structure and ground state.", "The crystal has moments on Re, which has no U, and in our tests on such compounds so narrow a gap in r²SCAN+U was typically a seventh of HSE06's."]}, "run_times": {"this_property": ["HSE06 single point with band energies (20 atoms, 36 k-points, bands at 10 k-points, spin-polarised): 88 s on 16 vCPUs (AMD EPYC).", "PBEsol+U single point, 2 runs (20 atoms, 12 k-points, spin-polarised): 10 to 11 s each on 4 vCPUs (AMD EPYC).", "PBEsol+U search for the lowest filling of the orbitals (20 atoms, 12 k-points, spin-polarised, light settings): 89 s on 4 vCPUs (AMD EPYC).", "HSE06 single point with band energies (20 atoms, 36 k-points, bands at 10 k-points, spin-polarised): 6.7 min on 16 vCPUs (AMD EPYC).", "r²SCAN+U single point with independent-particle optics, 2 runs (20 atoms, 168 k-points, spin-polarised): 77 s (1 k-point for the optics, 63 empty bands) and 16 min (94 empty bands) on 16 vCPUs (AMD EPYC).", "Together these used 6.9 vCPU-hours."]}}